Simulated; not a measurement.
{"formula": "FeGe", "space_group": "P2_13", "property": "core-level shift in X-ray photoemission", "of": {"line": "Fe 2p", "reference": "LaFePO, in space group 129"}, "method": {"name": "r²SCAN without spin–orbit coupling, with a core electron lifted to the Fermi level on one atom in a supercell of 32 atoms, and the valence electrons relaxed (ΔSCF). Our own script subtracts the reference crystal's result", "program": "VASP 6.6.1", "known_error": "Our only tests on magnets were ten lines of Fe, Co, Ni, NiO, Co₃Sn₂S₂, CuBi₂O₄ and VN (to which r²SCAN gives moments), of which divalent Cu's lay 1.5 eV below the measured one, and the others from 0.7 below to 0.4 above, while in ionic oxides without moments most lines were about 1 eV too high."}, "notes": ["A positive shift is a higher binding energy than the reference's. The initial-state part is from the level's depth in the ground state, and the screening part is positive where the hole is screened less well than in the reference. Satellites, vibrations and surfaces are left out.", "The level's depth is from the crystal's own cell, and the screening part from two runs of the supercell with the same settings, with the hole and without. There the hole's atom is a species of its own, and the others may have softer PAW files.", "The reference was calculated at its structure as relaxed in r²SCAN.", "The remaining notes are on the crystal's structure and ground state.", "A real form can lie above another if it is made at high pressure or temperature. DFT can also misrank two forms, as r²SCAN puts rutile above anatase, and hcp Co above bcc.", "r²SCAN puts the magnetic metals Cr, Fe and Co too low in energy beside many of their compounds, so one that has been made can seem unstable, most of all where that element is among its competing phases.", "r²SCAN can give a metal moments that are too large, or that the real one lacks, and can choose the wrong order."], "caution": "Some of these results are doubtful; see the notes after them.", "structure": {"cell": {"a": 4.723}, "sites": [["Fe", "4a", 0.1146, 0.1146, 0.1146], ["Ge", "4a", 0.4074, 0.4074, 0.4074]], "relaxed_in": "r²SCAN", "starting_structure": "a measured one from the Crystallography Open Database"}, "values": {"binding_energy_from_the_fermi_level_eV": 707.07, "binding_energy_shift_eV": 0.27, "initial_state_part_eV": 0.38, "screening_part_eV": -0.11, "counted_from": "the Fermi level", "reference_counted_from": "the Fermi level"}, "ground_state": {"method": "r²SCAN", "program": "our DFT code", "energy_above_hull_meV_per_atom": 164, "magnetic_order": "antiferromagnetic"}, "notes_on_the_results": {"notes": ["The spins were started in the crystal's antiferromagnetic order. The reference, LaFePO, is calculated with no moments allowed, so any shift includes what the moments themselves do. The calculated moment on Fe, if it is real, would split the line into a multiplet. That is left out, since the level is averaged over both spins, so a spectrum's tallest peak may lie elsewhere. The hole changes its atom's valence moment from 2.3 to 0.9 μB. A real line then has satellites, and this is the energy of its best screened part.", "The remaining notes are on the crystal's structure and ground state.", "Another structure of this formula, one from the Materials Project in space group P6/mmm, lies 105 meV per atom below the crystal.", "In its magnetic order, a distortion strains the crystal by up to 1.7% and shifts atoms by up to 0.09 Å, which is averaged out in the structure that is given."]}, "run_times": {"this_property": ["VASP, r²SCAN ground state with its core levels, 2 runs (8 atoms): 10 min (896 k-points, spin-polarised) and 13 min (648 k-points) on 16 vCPUs (AMD EPYC).", "VASP, r²SCAN ΔSCF core-level binding energy from a ground state and a core-hole run, 2 runs: 22 min (32 atoms, 4×4×4 k-mesh, spin-polarised) and 51 min (64 atoms, 3×3×3 k-mesh) on 16 vCPUs (Intel Xeon).", "Together these used 26 vCPU-hours.", "Its runs, timed or not, include those on its reference."]}}